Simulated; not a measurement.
{"fragment": "Si(CH3)2", "formula": "SiC2H6", "face": "W(110)", "about": "Part of a network of reactions for the thermal atomic layer deposition of W on itself. The slab was cut from the crystal at rev-vdW-DF2's lattice (a = 3.172 Å), and is 6.7 Å thick, with its lowest 50% of atoms held. In rev-vdW-DF2's tests of this slab with Cl, CO and an adatom, a finer k-mesh than the energies' moved an energy of adsorption by up to 0.04 eV (2.1%), a wider cell (where the site was the same) by 0.010 eV (0.5%), and more held layers by 0.02 eV (0.8%), where the percentages are of those energies' mean size.", "method": "Plane-wave PAW DFT. rev-vdW-DF2 made the structures and vibrations, from starts that learned potentials proposed, and r²SCAN+rVV10, optB88-vdW and RPBE are single points on those structures. optB88-vdW is close kin to rev-vdW-DF2, so their agreement shows little, and RPBE has no dispersion, so it binds large fragments too weakly. A star marks what is adsorbed. Each fragment is alone in its cell on a clean face, where a film that grows is crowded and rough. Energies are electronic, with no zero-point energy unless they say so. The slab is W64, with its lowest 32 atoms held, in a cell of 1.14 nm² by 25 Å, with a dipole correction. Its k-mesh is 3×3 for structures and 3×3 for energies, which are extrapolated from a Gaussian smearing of 0.2 eV. Each energy had a search for lower electronic states. rev-vdW-DF2's also tested for a magnet, and the other methods have spin only where it found one. Free molecules and solids were relaxed in rev-vdW-DF2 too, in cells and meshes of their own, and each method has one cutoff for them and the slab. Atoms count as bonded within 1.22 times the sum of their covalent radii plus 0.1 Å, and hollows of different stacking aren't told apart. Wavenumbers are with the slab held still, so by the reduced mass the stretch of a bond to one of its atoms is too low, by up to about half where that atom is much the lighter.", "search": "The learned potential PET-MAD relaxed 112 starts, which were made by docking it at random sites. It then tried 64 changes to the lowest. Another learned potential relaxed 144 more starts. DFT relaxed 5 of the proposed structures.", "known_errors": ["Against 9 binding energies of H, O and small molecules on Ru, Rh and Ir, derived from measurements, the mean absolute error was 0.33 eV (29% of the mean size) in rev-vdW-DF2, 0.49 (43%) in r²SCAN+rVV10, 0.33 (29%) in optB88-vdW and 0.29 (25%) in RPBE. In rev-vdW-DF2, all of them were too strong. RPBE's error is mostly that of NH₃ and two alkanes, which it binds too weakly or not at all. In rev-vdW-DF2, 7 differences between them of over 0.2 eV (0.61 on average) were 25% off, and 100% had the right sign. So rev-vdW-DF2 missed our pass mark (0.2 eV and 25%, with differences under 50% off and 85% right in sign). Trends between faces are barely tested. No measured case had a halogen, a precursor or a large ligand, or was on Mo or a compound.", "A random 75 early fragments were searched again, about three times as hard and from another seed. In rev-vdW-DF2 that found a state over 0.1 eV lower (3% of a mean formation energy) in 6 of them, by at most 0.8 eV. The larger ones among them had had about 50 to 65 starts on PET-MAD, where later ones have 112."], "formation_energy_eV": {"reaction": "2 CH4(g) + SiH4(g) → Si(CH3)2* + 3 H2(g)", "rev-vdW-DF2": -0.8, "r²SCAN+rVV10": -0.98, "optB88-vdW": -0.67, "RPBE": 0.11, "range": "1.09 eV, 170% of their mean size (0.31 eV without RPBE)", "signs": "differ, but only by RPBE's"}, "in_rev-vdW-DF2": {"bonded": "Si to 4 W; C to 1 W", "bonds_to_the_slab_Å": {"Si5–W(s)": [2.56, 2.56, 2.69, 3.16], "C6–W(s)": [2.6]}, "own_bonds_Å": {"C1–H2": 1.1, "C1–H3": 1.1, "C1–H4": 1.1, "C1–Si5": 1.9, "Si5–C6": 1.97, "C6–H7": 1.1, "C6–H8": 1.13, "C6–H9": 1.1}, "bader_charge_e": -0.19, "bader_charges_e": {"C1": -0.68, "H2": 0.02, "H3": 0.01, "H4": 0.02, "Si5": 1.08, "C6": -0.7, "H7": 0.03, "H8": -0.02, "H9": 0.03}, "work_function_eV": {"clean": 5.02, "with_it": 4.54}, "d_band_centre_of_the_bonded_atoms_when_clean_eV": 0.0, "largest_move_of_a_slab_atom_Å": 0.11, "wavenumbers_cm-1": "66 79 127 151 160 182 218 287 300 535 654 688 698 723 811 1213 1258 1296 1388 1392 1401 2612 2927 2944 3009 3016 3021", "poses_and_their_eV_above_it_on_the_structures_mesh": [["Si to 4 W; C to 1 W", 0.0], ["C to 1 W; Si to 3 W", 0.03]], "structure_Å": "C1 0.00 0.00 3.52; H2 0.70 0.61 4.11; H3 -0.88 0.62 3.27; H4 -0.33 -0.86 4.12; Si5 0.85 -0.60 1.93; C6 2.32 -1.64 2.71; H7 1.85 -2.42 3.32; H8 3.12 -2.20 2.13; H9 2.90 -0.94 3.33; W(s) -1.21 0.85 0.03; W(s) -0.34 -1.79 0.00; W(s) 1.57 0.92 0.00; W(s) 2.46 -1.74 0.11"}, "run_times": ["a search for a fragment's poses with the learned potential PET-MAD (73 atoms): 314 s on 16 vCPUs (AMD EPYC).", "relaxations with a learned potential, and not DFT (73 atoms): 22 s on one shared H100.", "rev-vdW-DF2 relaxation of a slab, 6 runs (64 to 73 atoms): 78 to 1,226 s each on 16 vCPUs (AMD EPYC, Intel Xeon).", "rev-vdW-DF2 single point on a slab, with a search for lower electronic states, 4 runs (64 to 73 atoms): 122 to 576 s each on 16 vCPUs (AMD EPYC, Intel Xeon).", "r²SCAN+rVV10 single point on a slab, with a search for lower electronic states, 2 runs (64 to 73 atoms): 151 to 389 s each on 16 vCPUs (AMD EPYC, Intel Xeon).", "optB88-vdW single point on a slab, with a search for lower electronic states, 2 runs (64 to 73 atoms): 45 to 111 s each on 16 vCPUs (AMD EPYC, Intel Xeon).", "RPBE single point on a slab, with a search for lower electronic states, 2 runs (64 to 73 atoms): 29 to 64 s each on 16 vCPUs (AMD EPYC).", "rev-vdW-DF2 force constants of an adsorbate by finite differences in the DFT code, 2 runs (73 atoms): 925 to 1,230 s each on 16 vCPUs (AMD EPYC, Intel Xeon)."]}